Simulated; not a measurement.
{"formula": "Ru2RhPt6", "space_group": "C2/m", "property": "plasma frequency and Fermi velocity", "method": {"name": "r²SCAN", "program": "The DFT code and BoltzTraP2 26.3.1", "known_error": "In our tests on 28 metals, its plasma frequencies missed the measured ones by 13% in the median and were mostly too high, most of all in the magnets Fe and FeSn, at 1.7 and 2.6 times the measured."}, "notes": ["BoltzTraP2 interpolated the bands from 9275 irreducible k-points. The sums over the Fermi surface are at 300 K, without spin–orbit coupling. The plasma frequency is Drude's, unscreened. All electrons are taken to have one mean free path λ, which isn't calculated. Correlations that make electrons heavier are left out."], "values": {"plasma_frequency_eV": 5.83, "rms_fermi_velocity_1e5_m_per_s": 3.73, "resistivity_times_mean_free_path_1e-16_ohm_m2": 6.29, "lowest_plasma_frequency_eV": 5.3, "highest_plasma_frequency_eV": 6.57, "resistivity_times_mean_free_path_along_best_axis_1e-16_ohm_m2": 4.94, "resistivity_times_mean_free_path_along_worst_axis_1e-16_ohm_m2": 7.62}, "structure": {"cell": {"a": 14.26, "b": 2.755, "c": 8.242, "beta": 124.99}, "sites": [["Ru", "4i", 0.3277, 0, 0.6572], ["Rh", "2a", 0, 0, 0], ["Pt", "4i", 0.0039, 0, 0.3297], ["Pt", "4i", 0.3314, 0, 0.3355], ["Pt", "4i", 0.3354, 0, 0.9961]], "relaxed_in": "r²SCAN", "starting_structure": "a calculated one from the Alexandria database"}, "ground_state": {"method": "r²SCAN", "program": "dft", "energy_above_hull_meV_per_atom": 39, "magnetic_order": "none"}, "notes_on_the_results": {"notes": ["The plasma frequency is 6.57 eV along b, 5.54 at 7° from a and 5.30 at 7° from the normal to the ab plane, with a root mean square of 5.83. On their own k-mesh, these sums have 1.38 states per eV and atom at the Fermi level.", "The resistivity times λ is 4.94 × 10⁻¹⁶ Ω m² along b, 6.97 at 5° from a and 7.62 at 5° from the normal to the ab plane, with a harmonic mean of 6.29."]}, "run_times": {"this_property": ["r²SCAN single point with band energies, 23 runs (9 atoms, 375 k-points): from 9 s (bands at 157 k-points) to 22 s (bands at 844 k-points) on 16 vCPUs, summing to 6.8 min.", "BoltzTraP2, band interpolation and Boltzmann transport, 4 runs (9 atoms, 17 bands): from 6 s (157 irreducible k-points) to 58 s (3,162 irreducible k-points) on 4 vCPUs (Intel Xeon), summing to 83 s.", "BoltzTraP2, band interpolation and Boltzmann transport (9 atoms, 17 bands, 9,275 irreducible k-points): 5.0 min on 32 vCPUs (AMD EPYC).", "Together these used 4.5 vCPU-hours."]}}